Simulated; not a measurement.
{"formula": "BaIr2O6", "space_group": "R3", "property": "band gap", "method": {"name": "HSE06, without phonons or spin–orbit coupling", "program": "dft", "known_error": "In our one test on a magnet of a 4d or 5d metal HSE06's gap was about 2 eV wider than the measured one, and in 44 magnetic insulators of 3d metals it missed by 0.7 eV on average."}, "notes": ["Whether the gap is direct is judged in the zone of the magnetic cell, which is twice as large as the crystal's primitive cell and folds its bands.", "HSE06 with spin–orbit coupling isn't set up here for magnets.", "Spin–orbit coupling, which is left out, may change this gap.", "An atomic sphere holds only a third to three quarters of a 4d or 5d ion's spin.", "The remaining notes are on the crystal's structure and ground state.", "Without a U, r²SCAN can turn an insulating oxide or halide with moments into a metal.", "The magnetic orders were compared without spin–orbit coupling, which is strong on Ir, and can change which is lowest.", "r²SCAN can give a metal moments that are too large, or that the real one lacks, and can choose the wrong order."], "caution": "Some of these results are doubtful; see the notes after them.", "structure": {"cell": {"a": 13.362, "c": 8.107}, "sites": [["Ba", "9b", 0.089, 0.5469, 0], ["Ir", "9b", 0.0569, 0.6059, 0.5564], ["Ir", "9b", 0.1168, 0.389, 0.6781], ["O", "9b", 0.0018, 0.6401, 0.7638], ["O", "9b", 0.0065, 0.3491, 0.1586], ["O", "9b", 0.0783, 0.2079, 0.0207], ["O", "9b", 0.0876, 0.5448, 0.3555], ["O", "9b", 0.1973, 0.7504, 0.5379], ["O", "9b", 0.2116, 0.7871, 0.8811]], "relaxed_in": "r²SCAN", "starting_structure": "a calculated one from the Materials Project"}, "values": {"band_gap_eV": 0.88, "gap_type": "indirect", "least_direct_gap_eV": 0.97, "band_gap_with_spin_orbit_eV": null, "sizes_of_the_largest_moments_within_atomic_spheres_μB": {"Ir": 0.77, "O": 0.2}}, "ground_state": {"method": "r²SCAN", "program": "dft", "energy_above_hull_meV_per_atom": 44, "band_gap_eV": 0.0, "band_gap_with_spin_orbit_eV": 0.0, "magnetic_order": "antiferromagnetic"}, "notes_on_the_results": {"notes": ["HSE06 can hold up moments and open a false gap in a compound of a 4d or 5d metal that is really a metal, as many ruthenates and molybdates are.", "The structure was relaxed as a metal's, since r²SCAN leaves it no gap.", "The remaining notes are on the crystal's structure and ground state.", "Another structure of this formula, one from OQMD in space group P-31m, lies 23 meV per atom below the crystal.", "Spin–orbit coupling takes the ground state's density of states at the Fermi level from 0.29 to 0.44 per eV per atom.", "By the formula's charges, its Ir has four 5d electrons, and in an octahedron spin–orbit coupling usually leaves such an ion with no moment (J = 0). So the real crystal may well have no moments on Ir, and no order of them. In our tests K₂OsBr₆ and Ba₂YIrO₆ kept their moments even with the coupling, though both are really non-magnetic (Warzanowski et al., doi:10.1103/PhysRevB.108.125120, 2023; and Hammerath et al., arXiv:1707.06027, 2017).", "Spin–orbit coupling takes the ground state's largest spin moment from 0.44 to 0.28 μB."]}, "run_times": {"this_property": ["HSE06 single point with band energies, 2 runs (54 atoms, 2×2×2 k-mesh, spin-polarised): 1.9 min (bands at 1 k-point) and 4.9 min (bands at 9 k-points) on 32 vCPUs (AMD EPYC).", "PBEsol+U single point, 7 runs (54 atoms, 4 k-points, spin-polarised): 14 to 47 s each on 4 vCPUs (AMD EPYC), summing to 2.6 min.", "PBEsol+U search for the lowest filling of the orbitals (54 atoms, 4 k-points, spin-polarised, light settings): 18 min on 16 vCPUs (AMD EPYC).", "HSE06 single point with band energies (54 atoms, 2×2×2 k-mesh, bands at 1 k-point, spin-polarised): 11 min on 32 vCPUs (AMD EPYC).", "Together these used 15 vCPU-hours."]}}